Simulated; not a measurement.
{"material": "P-3m1 PtSe₂(0001) on P-6m2 MoP(0001)", "family": "joints between two conductors", "design": {"substrate": "MoP", "film": "PtSe2", "fit": 1}, "method": "One abrupt interface between two stoichiometric slabs in vacuum, at 0 K, with the film strained to the substrate. Indices are on the axes of each space group's standard setting. Each crystal was relaxed beforehand in r²SCAN+rVV10 in VASP. The learned potential PET-MAD ranked its faces and endings, and with D3 chose the arrangement, and but for magnetic metals and some other magnets set the film's thinning and inner displacements and each slab's far face, which DFT holds as they are. r²SCAN+rVV10 in our DFT code (PAW, 480 eV, dipole correction) relaxed up to 6 Å on each side of the interface, and the same atoms of each slab alone, for up to three pairs of endings. The values are those of the pair with the highest work of separation less the cost of its two cuts, which is the potential's less what the bare slabs gain in DFT.", "check_against_measurements": {"summary": "The works were compared with published values for 30 pairs. The 6 pairs of solid elements, whose values rest on estimated surface energies, were 0.27 J/m² off (root mean square), but the 24 of a metal on a carbide, nitride or boride, mostly measured as liquid drops and then raised by 28% (the median by which the solid metals' calculated surface energies exceed their liquids' measured surface tensions), were 1.3 J/m² too high on average, and their differences hardly beat predicting none (1.15 against 1.26 J/m²). The work functions of 41 faces, nearly all of elements, were 0.31 eV off, and 0.11 eV too low on average. Works between other compounds, and the distance, are unchecked. About a fifth of the library was added after this comparison: most of its magnets, ordered alloys and semimetals, every crystal of over 24 atoms, and those with Pr, Nd or a noble gas.", "properties": {"work of separation": {"bar": "missed, with an error in a change of 1.18 J/m², against a bar of 0.45 and 1.44 for predicting no change", "least_change_taken_as_resolved": "1.45 J/m²"}, "contact potential": {"bar": "missed, with an error in a change of 0.41 eV, against a bar of 0.30 and 0.82 for predicting no change", "least_change_taken_as_resolved": "0.45 eV"}}}, "warnings": ["Nothing tests how far the two crystals would react in time, or whether this interface could be grown. Other faces, endings or oxygen contents can give very different values."], "caution": "Some of these results are doubtful; see the notes after them.", "substrate": {"formula": "MoP", "space_group": "P-6m2", "lattice_lengths_A": [3.229, 3.229, 3.18], "face": "(0001)", "cells_in_the_ending": 1, "outer_planes_before_relaxing": "Mo, P at 1.6 Å", "on_the_relaxed_bare_face": "each element's outermost atom lies at a depth of 0.0 Å for Mo and 1.4 Å for P", "bare_work_function_eV": 4.23}, "film": {"formula": "PtSe2", "space_group": "P-3m1", "lattice_lengths_A": [3.73, 3.73, 5.346], "face": "(0001)", "cells_in_the_ending": 1, "outer_planes_before_relaxing": "Se, Pt at 1.3 Å, Se at 2.6 Å", "on_the_relaxed_bare_face": "each element's outermost atom lies at a depth of 0.0 Å for Se and 1.3 Å for Pt", "note": "The lattice lengths are the unstrained crystal's, and the bare levels the strained film's.", "bare_work_function_eV": 4.95}, "fit": "3 cells of PtSe₂(0001) on 4 of MoP(0001), with [01-10] along [11-20], in 36.1 Å² and 59 atoms; the film is strained by +0.0% and +0.0% in the plane and +0.0% along its normal", "values": {"work_of_separation_J_per_m2": 2.42, "shortest_distance_across_A": 2.42, "contact_potential_eV": 0.72}, "standard_errors": {"contact_potential_eV": 0.18}, "definitions": {"work_of_separation_J_per_m2": "The energy to part the interface into two relaxed slabs, with the film still strained.", "shortest_distance_across_A": "The shortest distance between an atom of the substrate and one of the film.", "contact_potential_eV": "The film's work function less the substrate's, on the bare faces that join.", "standard_errors": "Rough allowances for tied endings, a field in a slab, charge in r²SCAN's bands or a semimetal's gap on the k-mesh. They aren't statistical, and leave out the method's own error."}, "search": ["the learned potential PET-MAD, with D3's dispersion, relaxed 32 placings of 2 pairs of endings, and has a work of separation of 2.69 J/m² for this one", "MoP ends, before relaxing and in one cell of its face, in Mo, P at 1.6 Å", "PtSe₂ ends, before relaxing and in one cell of its face, in Se, Pt at 1.3 Å, Se at 2.6 Å"], "other_endings": [], "bonding": "shortest distance across 2.42 Å (Se–Mo, the film's atom first); contacts within 1.17 times their covalent radii and 0.7 Å of both atoms' shortest: Se–Mo 19.4 per nm² at 2.42–2.66 Å", "structure": {"cell_A": [[6.458, 0.0, 0.0], [-3.229, 5.593, 0.0], [0.0, 0.0, 40.32]], "symbols": "P Mo P Mo P Mo P Mo P Mo P Mo P Mo P Mo P Mo P Mo P Mo P Mo P Mo P Mo P Mo P Mo Se Pt Se Se Pt Se Se Pt Se Se Pt Se Se Pt Se Se Pt Se Se Pt Se Se Pt Se Se Pt Se", "substrate_atoms": 32, "positions_from_the_learned_potential_A": [[0.0, 1.86, 7.03], [3.23, 5.59, 8.62], [0.0, 1.86, 10.21], [0.0, 0.0, 11.8], [0.0, 1.86, 13.4], [-0.0, 0.0, 14.98], [-0.0, 1.88, 16.63], [0.08, 0.07, 18.12], [-1.61, 4.66, 7.03], [4.84, 2.79, 8.62], [-1.61, 4.66, 10.21], [-1.61, 2.8, 11.8], [-1.62, 4.66, 13.4], [-1.61, 2.79, 14.95], [-1.63, 4.65, 16.62], [4.84, 2.8, 18.04], [3.23, 1.86, 7.03], [-0.0, 5.59, 8.62], [3.23, 1.86, 10.21], [3.23, -0.0, 11.8], [3.23, 1.86, 13.4], [-0.0, 5.59, 14.98], [3.25, 1.86, 16.62], [3.12, 0.04, 18.12], [1.62, 4.66, 7.03], [1.61, 2.79, 8.62], [1.61, 4.66, 10.21], [1.61, 2.8, 11.8], [1.62, 4.66, 13.4], [1.62, 2.79, 14.98], [1.61, 4.66, 16.63], [1.65, 2.69, 18.12], [3.74, 4.65, 33.29], [-0.57, 4.65, 31.98], [4.81, 2.78, 30.7], [3.74, 4.65, 27.99], [-0.57, 4.65, 26.69], [4.81, 2.79, 25.38], [3.66, 4.66, 22.93], [-0.56, 4.65, 21.67], [4.81, 2.79, 20.46], [3.74, 0.92, 33.29], [5.89, 0.92, 31.98], [1.58, 4.65, 30.7], [3.74, 0.92, 27.99], [5.89, 0.92, 26.69], [1.58, 4.65, 25.38], [3.74, 0.87, 22.94], [5.88, 0.9, 21.66], [1.61, 4.67, 19.85], [0.51, 2.78, 33.29], [2.66, 2.78, 31.98], [1.58, 0.92, 30.7], [0.51, 2.79, 27.99], [2.66, 2.79, 26.69], [1.58, 0.92, 25.38], [0.54, 2.81, 22.92], [2.64, 2.79, 21.65], [1.6, 0.91, 20.08]], "relaxed_positions_A": [[0.0, 1.86, 7.03], [3.23, 5.59, 8.62], [0.0, 1.86, 10.21], [0.0, 0.0, 11.8], [0.01, 1.86, 13.39], [0.01, 0.01, 14.98], [-0.01, 1.89, 16.61], [0.09, 0.06, 18.1], [-1.61, 4.66, 7.03], [4.84, 2.79, 8.62], [-1.61, 4.66, 10.21], [-1.61, 2.8, 11.8], [-1.62, 4.66, 13.39], [-1.61, 2.8, 14.96], [-1.63, 4.64, 16.61], [4.84, 2.8, 18.05], [3.23, 1.86, 7.03], [-0.0, 5.59, 8.62], [3.23, 1.86, 10.21], [3.23, 0.0, 11.8], [3.23, 1.86, 13.39], [-0.01, 5.59, 14.98], [3.25, 1.86, 16.61], [3.13, 0.05, 18.1], [1.62, 4.66, 7.03], [1.61, 2.79, 8.62], [1.61, 4.66, 10.21], [1.61, 2.8, 11.8], [1.61, 4.66, 13.4], [1.62, 2.79, 14.98], [1.61, 4.66, 16.61], [1.63, 2.69, 18.1], [3.73, 4.64, 33.37], [-0.58, 4.64, 32.06], [4.81, 2.78, 30.77], [3.73, 4.65, 28.07], [-0.58, 4.65, 26.76], [4.8, 2.78, 25.46], [3.66, 4.68, 22.97], [-0.6, 4.64, 21.75], [4.82, 2.79, 20.48], [3.73, 0.91, 33.37], [5.88, 0.91, 32.06], [1.58, 4.64, 30.77], [3.73, 0.92, 28.07], [5.88, 0.92, 26.76], [1.58, 4.65, 25.46], [3.71, 0.87, 22.97], [5.87, 0.92, 21.72], [1.62, 4.68, 19.86], [0.5, 2.78, 33.37], [2.65, 2.78, 32.06], [1.58, 0.91, 30.77], [0.5, 2.78, 28.07], [2.65, 2.78, 26.76], [1.58, 0.92, 25.46], [0.55, 2.8, 22.96], [2.66, 2.78, 21.7], [1.61, 0.91, 20.08]], "largest_force_eV_per_A": 0.063}, "notes_on_the_results": {"warnings": ["PtSe₂ has few states at its Fermi level, which its faces, strain or doping can therefore move, and it's calculated without spin–orbit coupling. On this k-mesh its slab shows a gap of 0.35 eV, within which that level is unsure, and the standard errors allow half of it.", "The calculated cell of PtSe₂ differs in shape from its measured one by over 5%, so the fit and the strains may not be the real crystal's."]}, "run_times": ["structure search with the learned potential PET-MAD and D3 (59 atoms): 88 s on 16 vCPUs (AMD EPYC).", "r²SCAN+rVV10 relaxation of a slab in our DFT code, 3 runs (27 to 59 atoms): 31 to 210 s each on 16 vCPUs (AMD EPYC).", "r²SCAN+rVV10 single point of a slab in our DFT code, 3 runs (27 to 59 atoms): 88 to 363 s each on 16 vCPUs (AMD EPYC, Intel Xeon)."]}